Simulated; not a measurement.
{"formula": "Nb2NiSe4S2", "space_group": "C2/m", "property": "plasma frequency and Fermi velocity", "method": {"name": "r²SCAN+rVV10", "program": "The DFT code and BoltzTraP2 26.3.1", "known_error": "In our tests on 28 metals, its plasma frequencies missed the measured ones by 13% in the median and were mostly too high, most of all in the magnets Fe and FeSn, at 1.7 and 2.6 times the measured."}, "notes": ["BoltzTraP2 interpolated the bands from 2360 irreducible k-points. The sums over the Fermi surface are at 300 K, without spin–orbit coupling. The plasma frequency is Drude's, unscreened. All electrons are taken to have one mean free path λ, which isn't calculated. Correlations that make electrons heavier are left out."], "structure": {"cell": {"a": 12.35, "b": 3.347, "c": 10.033, "beta": 116.37}, "sites": [["Ni", "2a", 0, 0, 0], ["Nb", "4i", 0.3268, 0, 0.7198], ["Se", "4i", 0.0036, 0, 0.7703], ["Se", "4i", 0.3411, 0, 0.4555], ["S", "4i", 0.1968, 0, 0.1141]], "relaxed_in": "r²SCAN+rVV10", "starting_structure": "a calculated one from the Open Quantum Materials Database"}, "values": {"plasma_frequency_eV": 2.21, "rms_fermi_velocity_1e5_m_per_s": 4.85, "resistivity_times_mean_free_path_1e-16_ohm_m2": 51.5, "lowest_plasma_frequency_eV": 0.35, "highest_plasma_frequency_eV": 3.63, "resistivity_times_mean_free_path_along_best_axis_1e-16_ohm_m2": 19.9, "resistivity_times_mean_free_path_along_worst_axis_1e-16_ohm_m2": null}, "ground_state": {"method": "r²SCAN+rVV10", "program": "dft", "energy_above_hull_meV_per_atom": 22, "magnetic_order": "none"}, "notes_on_the_results": {"notes": ["The plasma frequency is 3.63 eV along b, 1.15 at 7° from the normal to the ab plane and 0.35 at 7° from a, with a root mean square of 2.21. On their own k-mesh, these sums have 0.16 states per eV and atom at the Fermi level.", "The resistivity times λ is 19.9 × 10⁻¹⁶ Ω m² along b, 138 at 7° from the normal to the ab plane and 1300 at 7° from a, with a harmonic mean of 51.5. A product of over 999 isn't given as a value, since it is only rough, and the k-mesh's noise can make it far too low."]}, "run_times": {"this_property": ["r²SCAN+rVV10 single point with band energies, 8 runs (9 atoms, 288 k-points): from 13 s (bands at 111 k-points) to 30 s (bands at 1,180 k-points) on 16 vCPUs (AMD EPYC), summing to 2.5 min.", "BoltzTraP2, band interpolation and Boltzmann transport, 4 runs (9 atoms, 3 bands): from 3 s (111 irreducible k-points) to 28 s (2,360 irreducible k-points) on 4 vCPUs (AMD EPYC), summing to 38 s.", "Together these used 43 vCPU-minutes."]}}